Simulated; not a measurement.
{"formula": "In15Bi", "space_group": "P-6m2", "property": "relaxed structure and formation energy", "method": {"name": "r²SCAN", "program": "dft", "known_error": "On alloys and other crystals with few anions or none in our tests, it missed measured formation enthalpies by 0.05 eV per atom and volumes by 1.5% on average. Its competing phases and elements may have used any of our builds. Put on one zero, their energies agreed within 0.13 meV per atom in nine of ten, but about one magnetic run in fifty ended in another state."}, "notes": ["A learned potential took the relaxation's first steps, and DFT finished it. No distortion of lower symmetry was looked for, except any that an order of spins or orbitals brings, so the crystal may be unstable against one.", "The hull is built from a list of measured and predicted phases of these elements, in the same method. Most of those were relaxed by a learned potential and then loosely by DFT, which in a few left the potential's cell as it was.", "Without spin–orbit coupling, which lowers free atoms of Tl, Pb, Bi and Po, the cohesive energy is too high.", "The states at the Fermi level are averaged over about 0.1 eV.", "A label such as In1 counts that element's sites, in the structure's order.", "Our list of phases has no other structure of this formula, so none was compared."], "values": {"formation_energy_eV_per_atom": 0.027, "energy_above_hull_meV_per_atom": 55, "cohesive_energy_eV_per_atom": 2.36, "band_gap_eV": 0.0, "states_at_fermi_level_per_eV_per_atom": 0.47, "unenhanced_sommerfeld_coefficient_mJ_per_K2_per_mol_of_atoms": 1.11, "density_g_per_cm3": 7.44, "volume_Å3_per_atom": 26.94, "magnetic_order": "none", "formation_energy_with_spin_orbit_eV_per_atom": 0.023, "band_gap_with_spin_orbit_eV": 0.0, "states_at_fermi_level_with_spin_orbit_per_eV_per_atom": 0.47, "dimensions_of_bonding": 3, "is_polar": false, "nearest_neighbours_Å": {"In–In": 3.33, "In–Bi": 3.35}, "neighbours": {"In1": "12 In at 3.35 Å [anticuboctahedron]", "In2": "12 In (6 at 3.35, 3 at 3.36 and 3 at 3.39 Å) [anticuboctahedron]", "In3": "12 In at 3.33 to 3.37 Å [anticuboctahedron]", "In4": "10 In (4 at 3.35, 2 at 3.39 and 4 at 3.41 Å) and 2 Bi at 3.35 Å [anticuboctahedron]", "In5": "11 In at 3.33 to 3.41 Å and 1 Bi at 3.42 Å [anticuboctahedron]", "Bi": "12 In (6 at 3.35 and 6 at 3.42 Å) [anticuboctahedron]"}, "lowest_mixture_of_other_formulas": [{"formula": "In", "space_group": "Cmce", "share_of_atoms": 0.875, "formation_energy_eV_per_atom": -0.019, "lies_below_the_elements_reference": true, "structure_is_by_analogy": true}, {"formula": "InBi", "space_group": "F-43m", "share_of_atoms": 0.125, "formation_energy_eV_per_atom": -0.087, "structure_is_from": "the Materials Project"}], "energy_above_that_mixture_meV_per_atom": 55}, "structure": {"cell": {"a": 6.704, "c": 11.076}, "sites": [["In", "1a", 0, 0, 0], ["In", "2h", "1/3", "2/3", 0.2489], ["In", "3j", 0.4989, 0.5011, 0], ["In", "3k", 0.4999, 0.5001, 0.5], ["In", "6n", 0.8324, 0.1676, 0.2466], ["Bi", "1b", 0, 0, 0.5]], "relaxed_in": "r²SCAN", "before_relaxation": {"source": "a calculated one, made by putting other elements into a structure from the Materials Project or the Crystallography Open Database and relaxing it with the learned potential PET-OMat", "space_group": "P-6m2", "cell": {"a": 6.845, "c": 11.211}, "sites": [["In", "1a", 0, 0, 0], ["In", "2h", "1/3", "2/3", 0.2523], ["In", "3j", 0.4977, 0.5023, 0], ["In", "3k", 0.4993, 0.5007, 0.5], ["In", "6n", 0.8313, 0.1687, 0.2464], ["Bi", "1b", 0, 0, 0.5]]}}, "notes_on_the_results": {"notes": ["The values with spin–orbit coupling rest on a further run, with no atom moved. All the others leave it out. The coupling's change in the states at the Fermi level is only rough, above all near a band's edge, since its tetrahedra aren't corrected for the bands' curvature.", "The formation energy is relative to tetragonal In and rhombohedral Bi.", "The InBi in the mixture lies 63 meV per atom below a measured form, which is in space group P4/nmm (COD 9008957).", "No moments survive from a start with parallel spins."]}, "run_times": {"relaxation_and_ground_state": ["The learned potential PET-MAD, first guess at the structure, which DFT may not use (16 atoms): 14 s on 4 vCPUs (AMD EPYC).", "r²SCAN single point, 3 runs (16 atoms): from 16 s (108 k-points, light settings) to 26 s (108 k-points, spin-polarised, light settings) on 4 vCPUs (AMD EPYC), summing to 63 s.", "r²SCAN relaxation, 2 runs (16 atoms): 18 s (144 k-points, 6 steps) and 42 s (600 k-points, 4 steps) on 16 vCPUs (AMD EPYC).", "r²SCAN single point with band energies (16 atoms, 144 k-points, bands at 64 k-points): 24 s on 16 vCPUs (AMD EPYC).", "r²SCAN single point with density of states (16 atoms, 75 k-points, 600-point k-mesh for the density of states): 16 s on 16 vCPUs (AMD EPYC).", "r²SCAN+SOC single point with density of states (16 atoms, 75 k-points, 600-point k-mesh for the density of states): 49 s on 16 vCPUs (AMD EPYC).", "Together these used 45 vCPU-minutes."]}}